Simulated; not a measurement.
{"formula": "Cs2CdSn3Se8", "space_group": "P2_12_12_1", "property": "relaxed structure and ground state", "method": {"name": "HSEsol", "program": "dft", "in_general": "The crystal is relaxed with density functional theory in a plane-wave PAW code, using HSEsol, a hybrid of PBEsol with a quarter of exact exchange at short range, with spin. DFT starts from a learned potential's guess (PET-MAD or PET-OMat) where that lies near the starting structure, and from the starting structure too where the guess goes far. A few collinear magnetic orders are tried wherever a moment survives, and the relaxation keeps the starting symmetry unless such an order lowers it. All this is at 0 K, for perfectly ordered crystals, without zero-point energy, spin–orbit coupling, a Hubbard U or long-range dispersion forces. Here r²SCAN relaxes each crystal first and searches its magnetic orders. HSEsol then relaxes it again on a coarser k-mesh, and its energy is corrected to the usual mesh by the change that r²SCAN shows between the two. In HSE06, where we tested it, that leaves an error of about 2 meV per atom in an insulator, and up to 20 in a metal. Where both functionals give a crystal no moments and a gap of over 0.15 eV, and r²SCAN shows that the coarser mesh displaces its structure, that is corrected in the same way."}, "values": {"volume_Å3_per_atom": 33.81, "density_g_per_cm3": 4.79, "formation_energy_eV_per_atom": -0.752, "magnetic_order": "none"}, "structure": {"cell": {"a": 7.962, "b": 12.874, "c": 18.471}, "sites": [["Cs", "4a", 0.2423, 0.1948, 0.1577], ["Cs", "4a", 0.2504, 0.8731, 0.0515], ["Cd", "4a", 0.0205, 0.998, 0.3474], ["Sn", "4a", 0.0112, 0.479, 0.6525], ["Sn", "4a", 0.2331, 0.4307, 0.9841], ["Sn", "4a", 0.2357, 0.4462, 0.3213], ["Se", "4a", 0.0051, 0.1119, 0.951], ["Se", "4a", 0.0093, 0.1033, 0.739], ["Se", "4a", 0.0261, 0.8779, 0.2314], ["Se", "4a", 0.0321, 0.8718, 0.4602], ["Se", "4a", 0.2322, 0.6284, 0.1575], ["Se", "4a", 0.2348, 0.6231, 0.9511], ["Se", "4a", 0.2376, 0.8632, 0.8515], ["Se", "4a", 0.2372, 0.6384, 0.3554]], "relaxed_in": "HSEsol", "starting_structure": "a measured one from the Crystallography Open Database", "before_relaxation": {"space_group": "P2_12_12_1", "cell": {"a": 7.934, "b": 12.734, "c": 18.539}, "sites": [["Cs", "4a", 0.2448, 0.1832, 0.1571], ["Cs", "4a", 0.2498, 0.8736, 0.0512], ["Cd", "4a", 0.0209, 0.9972, 0.3468], ["Sn", "4a", 0.01, 0.4796, 0.6529], ["Sn", "4a", 0.2336, 0.427, 0.9847], ["Sn", "4a", 0.2373, 0.4468, 0.3217], ["Se", "4a", 0.0069, 0.115, 0.9499], ["Se", "4a", 0.0128, 0.1049, 0.7381], ["Se", "4a", 0.0255, 0.8781, 0.2302], ["Se", "4a", 0.0344, 0.8698, 0.4599], ["Se", "4a", 0.2333, 0.6292, 0.1587], ["Se", "4a", 0.2357, 0.6217, 0.9516], ["Se", "4a", 0.2375, 0.8613, 0.8516], ["Se", "4a", 0.241, 0.6423, 0.3559]]}}, "measured": ["Measured at an unlisted temperature: a = 7.934 Å, b = 12.734 Å and c = 18.539 Å (Morris et al., Chemistry of Materials, 2013; COD 4001813). The relaxed volume is 1.1% larger. In the measured cell, the relaxed fractional coordinates put every atom within 0.15 Å of its measured place. One Cs atom's nearest Cs in the measured crystal lies at 4.40 Å, and in the relaxed one those two lie 4.58 Å apart. Either the calculation or the measurement may be at fault, since published coordinates are often much less sure than the cell."], "notes_on_the_results": {"notes": ["Relaxed Cs₂CdSn₃Se₈: space group P2_12_12_1, 56 atoms in the primitive cell, 33.81 Å³ per atom, 4.79 g/cm³", "Neighbours: Cs1 has 9 Se at 3.66 to 4.39 Å [2 more Se at 4.57 to 4.63 Å]. Cs2 has 9 Se at 3.70 to 4.11 Å. Cd has 4 Se (1 at 2.62, 1 at 2.63 and 2 at 2.64 Å) [CdSe₄ tetrahedron, angles 97 to 117°]. Sn1, Sn2 and Sn3 have 4 Se at 2.46 to 2.57 Å [SnSe₄ tetrahedron, angles 96 to 118°]. Se1 and Se6 have 2 Sn at 2.54 to 2.57 Å (83 to 99° apart) and 3 Cs at 3.72 to 4.39 Å. Se2 and Se8 have 2 Sn at 2.53 to 2.57 Å (84 to 98° apart) and 2 Cs at 3.86 to 4.21 Å. Se3 and Se7 have 1 Sn at 2.46 to 2.48 Å, 1 Cd at 2.63 to 2.64 Å (Sn–Se–Cd 96 to 100°) and 2 Cs at 3.66 to 3.78 Å. Se4 has 1 Sn at 2.47 Å, 1 Cd at 2.64 Å (Sn–Se–Cd 96°) and 3 Cs (1 at 3.83, 1 at 4.08 and 1 at 4.16 Å). Se5 has 1 Sn at 2.47 Å, 1 Cd at 2.62 Å (Sn–Se–Cd 106°) and 1 Cs at 3.71 Å. The shortest Sn–Sn distance is 3.41 Å and Cd–Sn 3.78 Å.", "Formation energy: −0.752 eV per atom, from bcc Cs (space group Im-3m), hcp Cd (space group P6_3/mmc), grey Sn (space group Fd-3m) and trigonal Se (space group P3_121).", "Magnetism: no moments.", "r²SCAN had relaxed the crystal to 35.48 Å³ per atom.", "Band gap (HSEsol): no result, since the search for the band edges couldn't be completed."]}, "run_times": {"this_calculation": ["The learned potential PET-MAD, first guess at the structure, which DFT may not use (56 atoms): 19 s on 4 vCPUs (AMD EPYC).", "r²SCAN single point, 3 runs (56 atoms): from 52 s (6 k-points, spin-polarised) to 1.9 min (24 k-points) on 16 vCPUs (AMD EPYC), summing to 4.3 min.", "r²SCAN single point, 2 runs (56 atoms, 2 k-points): 34 to 62 s each on 4 vCPUs.", "r²SCAN relaxation, 5 runs (56 atoms): from 31 s (2 k-points, 7 steps) to 3.9 min (24 k-points, 9 steps) on 16 vCPUs, summing to 9.7 min.", "HSEsol relaxation (56 atoms, 2 k-points, 8 steps): 56 min on 32 vCPUs (AMD EPYC).", "HSEsol single point (56 atoms, 2 k-points): 31 min on 32 vCPUs (Intel Xeon).", "r²SCAN single point with band energies, 3 runs (56 atoms, 6 k-points): from 78 s (bands at 15 k-points) to 2.0 min (bands at 27 k-points) on 16 vCPUs, summing to 5.2 min.", "HSEsol single point with band energies, unfinished (56 atoms, 4 k-points, bands at 3 k-points): 10 h on 32 vCPUs (Intel Xeon).", "Together these used 372 vCPU-hours."]}}